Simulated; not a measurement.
{"formula": "In2Ga5Sn2", "space_group": "C2/m", "property": "relaxed structure and formation energy", "method": {"name": "r²SCAN", "program": "dft", "known_error": "On alloys and other crystals with few anions or none in our tests, it missed measured formation enthalpies by 0.05 eV per atom and volumes by 1.5% on average. Its competing phases and elements may have used any of our builds. Put on one zero, their energies agreed within 0.13 meV per atom in nine of ten, but about one magnetic run in fifty ended in another state."}, "notes": ["The values with spin–orbit coupling rest on a further run, with no atom moved. All the others leave it out.", "The hull is built from a list of measured and predicted phases of these elements, in the same method. Most of those were relaxed by a learned potential and then loosely by DFT, which in a few left the potential's cell as it was.", "The states at the Fermi level are averaged over about 0.1 eV.", "A label such as In1 counts that element's sites, in the structure's order.", "The formation energy is relative to tetragonal In, α-Ga and grey Sn.", "Our list of phases has no other structure of this formula, so none was compared.", "r²SCAN puts grey tin, the reference for Sn, about 0.1 eV per atom too far below white tin, the metal (against the real difference in Mehl et al., arXiv:2010.07168). So a metal's formation energy can be about 0.1 eV too high for each Sn atom, as our fit to measured intermetallics also finds, with a wide scatter. That changes its energy above the hull only where elemental Sn is a competing phase."], "values": {"formation_energy_eV_per_atom": 0.108, "energy_above_hull_meV_per_atom": 108, "cohesive_energy_eV_per_atom": 2.73, "band_gap_eV": 0.0, "states_at_fermi_level_per_eV_per_atom": 0.39, "unenhanced_sommerfeld_coefficient_mJ_per_K2_per_mol_of_atoms": 0.91, "density_g_per_cm3": 6.76, "volume_Å3_per_atom": 22.25, "magnetic_order": "none", "formation_energy_with_spin_orbit_eV_per_atom": 0.11, "band_gap_with_spin_orbit_eV": 0.0, "states_at_fermi_level_with_spin_orbit_per_eV_per_atom": 0.39, "dimensions_of_bonding": 3, "is_polar": false, "nearest_neighbours_Å": {"Ga–Ga": 2.63, "Ga–Sn": 2.9, "In–Ga": 2.98}, "neighbours": {"In1": "10 Ga at 2.98 to 3.39 Å, 1 In at 3.24 Å and 2 Sn at 3.59 Å", "In2": "6 Ga (4 at 2.98 and 2 at 3.02 Å), 2 In at 3.10 and 3.24 Å and 2 Sn at 3.67 Å", "Ga1": "4 Ga (2 at 2.70 and 2 at 3.33 Å), 4 In (2 at 2.98 and 2 at 3.37 Å) and 2 Sn at 3.06 Å", "Ga2": "3 Ga (1 at 2.63, 1 at 2.66 and 1 at 2.70 Å), 2 Sn at 2.90 and 3.03 Å and 3 In (2 at 2.98 and 1 at 3.26 Å)", "Ga3": "3 Ga (1 at 2.63, 1 at 2.65 and 1 at 2.71 Å), 3 Sn (1 at 2.96, 1 at 3.10 and 1 at 3.43 Å) and 3 In (1 at 3.02, 1 at 3.15 and 1 at 3.39 Å)", "Sn1": "8 Ga (4 at 3.03 and 4 at 3.43 Å), 2 Sn at 3.18 Å and 4 In at 3.67 Å", "Sn2": "4 Ga at 2.90 Å and 2 Sn at 3.22 Å", "Sn3": "6 Ga (2 at 2.96, 2 at 3.06 and 2 at 3.10 Å), 2 Sn at 3.18 and 3.22 Å and 2 In at 3.59 Å"}, "lowest_mixture_of_other_formulas": [{"formula": "Ga", "share_of_atoms": 0.556}, {"formula": "In", "share_of_atoms": 0.222}, {"formula": "Sn", "share_of_atoms": 0.222}], "energy_above_that_mixture_meV_per_atom": 108}, "structure": {"cell": {"a": 15.873, "b": 6.663, "c": 9.415, "beta": 126.43}, "sites": [["In", "4i", 0.1465, 0, 0.6183], ["In", "4i", 0.3899, 0, 0.9592], ["Ga", "4e", 0.25, 0.25, 0], ["Ga", "8j", 0.0414, 0.1993, 0.7576], ["Ga", "8j", 0.1509, 0.3009, 0.3644], ["Sn", "2a", 0, 0, 0], ["Sn", "2d", 0, 0.5, 0.5], ["Sn", "4i", 0.2482, 0, 0.271]], "relaxed_in": "r²SCAN", "before_relaxation": {"source": "a calculated one from the Alexandria database", "space_group": "C2/m", "cell": {"a": 15.984, "b": 6.473, "c": 9.916, "beta": 126.34}, "sites": [["In", "4i", 0.1419, 0, 0.6075], ["In", "4i", 0.3856, 0, 0.9422], ["Ga", "4e", 0.25, 0.25, 0], ["Ga", "8j", 0.0457, 0.2065, 0.7649], ["Ga", "8j", 0.1511, 0.2927, 0.3677], ["Sn", "2a", 0, 0, 0], ["Sn", "2d", 0, 0.5, 0.5], ["Sn", "4i", 0.2506, 0, 0.266]]}}, "notes_on_the_results": {"notes": ["DFT reaches this structure both by itself and after a learned potential has taken the relaxation's first steps. No distortion of lower symmetry was looked for, except any that an order of spins or orbitals brings, so the crystal may be unstable against one.", "No moments survive from a start with parallel spins."]}, "run_times": {"relaxation_and_ground_state": ["The learned potential PET-MAD, first guess at the structure, which DFT may not use (18 atoms): 15 s on 4 vCPUs (Intel Xeon).", "r²SCAN single point, 2 runs (18 atoms, 24 k-points, spin-polarised): 43 to 45 s each on 4 vCPUs (Intel Xeon).", "r²SCAN single point, 3 runs (18 atoms): from 9 s (96 k-points, light settings) to 18 s (256 k-points) on 16 vCPUs (AMD EPYC), summing to 42 s.", "r²SCAN relaxation, 5 runs (18 atoms): from 6 s (45 k-points, 2 steps) to 44 s (256 k-points, 8 steps) on 16 vCPUs (AMD EPYC), summing to 1.8 min.", "r²SCAN single point with band energies (18 atoms, 120 k-points, bands at 185 k-points): 26 s on 16 vCPUs (AMD EPYC).", "r²SCAN single point with density of states (18 atoms, 45 k-points, 360-point k-mesh for the density of states): 12 s on 16 vCPUs (AMD EPYC).", "r²SCAN+SOC single point with density of states (18 atoms, 45 k-points, 360-point k-mesh for the density of states): 39 s on 16 vCPUs (AMD EPYC).", "Together these used 67 vCPU-minutes."]}}